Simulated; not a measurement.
{"formula": "V3Cr2Ni", "space_group": "P4/mmm", "property": "magnetocrystalline anisotropy and orbital moments", "method": {"name": "r²SCAN with spin–orbit coupling, in the projected form, by second variation, summed by tetrahedra", "program": "dft", "known_error": "On 20 ferromagnetic metals in our tests, given their measured structures and orders, it had the measured easy direction for 16 and the anisotropy constant within a factor of two for 10, but another order can reverse its sign. r²SCAN has no unique form for spins that can tilt. On 60 random magnets with small cells, in the DFT code but with smearing, older PAW data and coarser k-meshes, the spin–orbit part in its multicollinear form, which we trust less, differed from the projected form's by a median of 21%, and had the other sign for 6. In the projected form, second variation came within 10% of self-consistent runs for 56 of the 58 of those that had both."}, "notes": ["In the calculated order, spins are opposed in all of the Cr–V2 pairs at 2.52 Å and in all of the Cr–V1 pairs at 2.56 Å. An element's sites are numbered as they come in the structure. The real crystal's pattern can be another.", "The anisotropy is for 0 K, and includes the dipolar energy. We haven't tested the orbital moments against measurements.", "The remaining notes are on the crystal's structure and ground state.", "r²SCAN puts the magnetic metals Cr, Fe and Co too low in energy beside many of their compounds, so one that has been made can seem unstable, most of all where that element is among its competing phases.", "r²SCAN can give a metal moments that are too large, or that the real one lacks, and can choose the wrong order."], "values": {"anisotropy_constant_MJ_per_m3": -0.33, "anisotropy_energy_meV_per_magnetic_atom": -0.031, "easy_plane_at_right_angles_to": "c", "direction_is_clear_of_the_k_point_error": true, "spin_magnetisation_T": 0.14, "orbital_moments_μB": {"spins along c": {"V1": -0.017, "V2": -0.008, "Cr": -0.007, "Ni": 0.018}, "spins along a": {"V1": -0.016, "V2": -0.011, "Cr": -0.005, "Ni": 0.017}}}, "structure": {"cell": {"a": 2.952, "c": 8.629}, "sites": [["V", "1a", 0, 0, 0], ["V", "2g", 0, 0, 0.3339], ["Cr", "2h", 0.5, 0.5, 0.1707], ["Ni", "1d", 0.5, 0.5, 0.5]], "relaxed_in": "r²SCAN", "starting_structure": "a calculated one from the Alexandria database"}, "ground_state": {"method": "r²SCAN", "program": "dft", "energy_above_hull_meV_per_atom": 77, "magnetic_order": "ferrimagnetic"}, "notes_on_the_results": {"notes": ["Spin–orbit coupling is added to the collinear state by second variation. In r²SCAN the spin moments within atomic spheres are V1 1.14, V2 1.13, Cr −1.63, Ni 0.42 μB. The magnetic atoms are taken to be those of V1, V2 and Cr.", "The spins lie in the plane at right angles to c. Along c they cost 0.0307 meV per magnetic atom more, so K = −0.327 MJ/m³, to within about 0.008 from the k-points and how they are summed.", "In meV per magnetic atom, the energy along a less that along c is made of −0.0215 from spin–orbit coupling in second variation with smearing, −0.0015 from removing the smearing and −0.0077 from the dipolar fields between the atoms (without a sample's shape). Half the change in each element's spin–orbit energy is V −0.0039, Cr −0.0018, Ni −0.0154. That splits what two elements cause together equally between them, and would add up to the first part if second order were exact.", "Orbital moments are means over a site's atoms, projected on orthogonalised (Löwdin) atomic orbitals, in second variation, and positive where parallel to the atom's spin.", "The anisotropy field 2|K|/M would be 6.0 T, but no field, magnetic hardness or energy product is given as a value where μ₀M is under 0.2 T.", "The dipolar part is summed over the spin density of the run without spin–orbit coupling. It leaves out each atom's field on itself, taking an atom to be all the points that lie nearest to it. With touching spheres as the atoms, it would be −0.0076 meV per magnetic atom, in place of −0.0077.", "In its projected form, r²SCAN sees the spin density only along the direction that is being tested, so a tilt of the spins away from that direction has no exchange field.", "The finest k-mesh has 3,888 points. The directions' energies are summed on it by tetrahedra, which have no smearing but converge more slowly with the k-mesh. The density, the spin and orbital moments and the elements' shares have a Gaussian smearing of 0.1 eV. The PAW data and the cutoff, of 528 eV, are the defaults of the DFT code."]}, "run_times": {"this_property": ["r²SCAN single point (6 atoms, 486 k-points, spin-polarised): 15 s on 4 vCPUs (Intel Xeon).", "NumPy and SciPy, dipolar sum over the spin density: 3 s on 4 vCPUs (Intel Xeon).", "r²SCAN single point with force-theorem magnetic anisotropy, continued from the converged state (6 atoms, 486 k-points, 3,888-point k-mesh for the non-self-consistent bands, spin-polarised): 96 s on 4 vCPUs (Intel Xeon).", "Together these used 7.6 vCPU-minutes."]}}